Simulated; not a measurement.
{"formula": "LaCuSi", "space_group": "Immm", "property": "band gap", "method": {"name": "HSE06, without phonons or spin–orbit coupling", "program": "dft", "known_error": "In our tests HSE06 closed several narrow gaps, of up to 0.3 eV, and an optical one of 0.75 eV. A zero can also be false where the real crystal has a lower symmetry."}, "values": {"band_gap_eV": 0.0}, "structure": {"cell": {"a": 4.168, "b": 7.377, "c": 8.366}, "sites": [["La", "4i", 0, 0, 0.2582], ["Cu", "4g", 0, 0.3252, 0], ["Si", "4h", 0, 0.3363, 0.5]], "relaxed_in": "r²SCAN", "starting_structure": "a calculated one from the Alexandria database"}, "ground_state": {"method": "r²SCAN", "program": "dft", "energy_above_hull_meV_per_atom": 41, "band_gap_eV": 0.0, "magnetic_order": "none"}, "notes_on_the_results": {"notes": ["The remaining notes are on the crystal's structure and ground state.", "The crystal lies 41 meV per atom above another structure of this formula, a measured one (COD 1542213) in space group P6_3/mmc."]}, "run_times": {"this_property": ["HSE06 single point with band energies (6 atoms, 144 k-points, bands at 7 k-points): 29 s on 16 vCPUs (Intel Xeon)."]}}